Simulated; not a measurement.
{"formula": "Ag6Mo10O33", "space_group": "P-1", "property": "relaxed structure and ground state", "method": {"name": "RPBE", "program": "dft", "in_general": "The crystal is relaxed with density functional theory in a plane-wave PAW code, using RPBE, a GGA functional, with spin. DFT starts from a learned potential's guess (PET-MAD or PET-OMat) where that lies near the starting structure, and from the starting structure too where the guess goes far. A few collinear magnetic orders are tried wherever a moment survives, and the relaxation keeps the starting symmetry unless such an order lowers it. All this is at 0 K, for perfectly ordered crystals, without zero-point energy, spin–orbit coupling, a Hubbard U or long-range dispersion forces."}, "structure": {"cell": {"a": 7.74, "b": 9.376, "c": 14.081, "alpha": 81.82, "beta": 88.51, "gamma": 84.71}, "sites": [["Ag", "2i", 0.253, 0.5261, 0.3751], ["Ag", "2i", 0.1956, -0.0074, 0.2896], ["Ag", "2i", 0.2597, 0.6229, 0.832], ["Mo", "2i", 0.0121, 0.7932, 0.5142], ["Mo", "2i", 0.143, 0.2607, 0.9617], ["Mo", "2i", 0.2507, -0.0219, 0.6519], ["Mo", "2i", 0.2218, 0.9067, 1.0496], ["Mo", "2i", 0.4885, 0.2021, 0.5026], ["O", "1a", 0, 0, 0], ["O", "2i", -0.0147, 0.0395, 0.3979], ["O", "2i", 0.002, 0.649, 0.6029], ["O", "2i", 0.2079, 0.1114, 0.722], ["O", "2i", 0.055, 0.7569, 0.1044], ["O", "2i", 0.0766, 0.3076, 0.0717], ["O", "2i", 0.085, 0.7153, 0.4121], ["O", "2i", 0.2209, 0.154, 0.5159], ["O", "2i", 0.2827, 0.819, 0.7334], ["O", "2i", 0.2517, 0.4017, 0.899], ["O", "2i", 0.275, 0.8373, 0.5248], ["O", "2i", 0.3114, 0.9117, 0.1624], ["O", "2i", 0.2968, 0.0939, 0.9845], ["O", "2i", 0.494, 0.315, 0.5876], ["O", "2i", 0.4194, 0.3187, 0.3989], ["O", "2i", 0.4781, 0.0068, 0.5985], ["O", "2i", 0.3446, 0.7914, 0.9861]], "relaxed_in": "RPBE", "starting_structure": "a calculated one from the Materials Project", "before_relaxation": {"space_group": "P-1", "cell": {"a": 7.667, "b": 8.442, "c": 11.47, "alpha": 82.43, "beta": 77.37, "gamma": 73.87}, "sites": [["Ag", "2i", 0.1618, 0.478, 0.2111], ["Ag", "2i", 0.3465, 0.0054, 0.2482], ["Ag", "2i", 0.4448, 0.4763, 0.7622], ["Mo", "2i", 0.0717, 0.7691, 0.51], ["Mo", "2i", 0.144, 0.1979, 0.9696], ["Mo", "2i", 0.1835, 0.0003, 0.6818], ["Mo", "2i", 0.2967, 0.7968, 0.9849], ["Mo", "2i", 0.4312, 0.2256, 0.4888], ["O", "1a", 0, 0, 0], ["O", "2i", 0.0312, 0.0079, 0.3786], ["O", "2i", 0.0375, 0.6272, 0.6323], ["O", "2i", 0.0976, 0.1676, 0.7729], ["O", "2i", 0.1128, 0.6703, 0.0242], ["O", "2i", 0.1725, 0.203, 0.1175], ["O", "2i", 0.1845, 0.6534, 0.3881], ["O", "2i", 0.1849, 0.1757, 0.5182], ["O", "2i", 0.2192, 0.8287, 0.7875], ["O", "2i", 0.2456, 0.3508, 0.8883], ["O", "2i", 0.2958, 0.826, 0.5342], ["O", "2i", 0.337, 0.7961, 0.1305], ["O", "2i", 0.3489, 0.0055, 0.9206], ["O", "2i", 0.39, 0.3751, 0.5887], ["O", "2i", 0.4022, 0.3348, 0.3491], ["O", "2i", 0.4461, 0.0126, 0.6207], ["O", "2i", 0.4904, 0.6521, 0.9153]]}}, "values": {"volume_Å3_per_atom": 20.55, "density_g_per_cm3": 3.52, "formation_energy_eV_per_atom": -1.525, "band_gap_eV": 2.31, "least_direct_gap_eV": 2.33, "magnetic_order": "none"}, "notes_on_the_results": {"notes": ["Relaxed Ag₆Mo₁₀O₃₃: space group P-1, 49 atoms in the primitive cell, 20.55 Å³ per atom, 3.52 g/cm³", "Neighbours: Ag1 has 4 O (2 at 2.22 and 2 at 2.67 Å, the nearest two 158° apart) [AgO₄, all to one side, with angles of 83, 94, 158 and 162°]. Ag2 has 2 O at 2.18 and 2.26 Å (157° apart) [2 more O at 3.01 to 3.09 Å]. Ag3 has 4 O (2 at 2.16, 1 at 2.97 and 1 at 2.98 Å, the nearest two 166° apart) [AgO₄, with angles of 75 to 166°]. Mo1 and Mo5 have 6 O (3 at 1.71 to 1.88, 2 at 2.12 to 2.16 and 1 at 2.57 to 2.63 Å) [MoO₆ octahedron, uneven bonds, angles 70 to 104°]. Mo2 has 4 O at 1.72 to 1.87 Å [MoO₄ tetrahedron, angles 107 to 116°]. Mo3 has 6 O (4 at 1.70 to 2.00 and 2 at 2.34 to 2.36 Å) [MoO₆ octahedron, uneven bonds, angles 70 to 105°]. Mo4 has 5 O at 1.71 to 2.05 Å. O1 has 2 Mo at 1.95 Å (180° apart). O2 has 3 Mo (1 at 2.00, 1 at 2.13 and 1 at 2.63 Å) and 1 Ag at 2.26 Å. O3, O6, O14 and O17 have 1 Mo at 1.71 to 1.72 Å and 1 Ag at 2.67 to 2.98 Å (Mo–O–Ag 125 to 136°). O4 has 1 Mo at 1.70 Å. O5 and O13 have 2 Mo at 1.85 to 2.05 Å (120 to 122° apart). O7, O9, O10, O12 and O15 have 1 Mo at 1.75 to 1.76 Å and 1 Ag at 2.16 to 2.22 Å (Mo–O–Ag 130 to 167°). O8 and O11 have 3 Mo (1 at 1.87 to 1.88 and 2 at 2.13 to 2.36 Å). O16 has 3 Mo (1 at 1.92, 1 at 2.12 and 1 at 2.57 Å, the nearest two 114° apart). The shortest Mo–Mo distance is 3.37 Å and Ag–Mo 3.53 Å.", "DFT ends in this structure from the starting structure. From a learned potential's guess it ends instead in another form, with space group P-1 and 23.11 Å³ per atom, which is 25 meV per atom lower.", "Written out, that form is {\"group\": \"P-1\", \"cell\": {\"a\": 8.793, \"b\": 8.766, \"c\": 14.971, \"alpha\": 84.44, \"beta\": 80.55, \"gamma\": 87.37}, \"sites\": [[\"Ag\", \"2i\", 0.1685, 0.3323, 0.6127], [\"Ag\", \"2i\", 0.3375, -0.0311, 0.224], [\"Ag\", \"2i\", 0.4146, 0.5365, 0.8674], [\"Mo\", \"2i\", -0.0068, 0.7481, 0.6052], [\"Mo\", \"2i\", 0.154, 0.1968, 0.9922], [\"Mo\", \"2i\", 0.2991, -0.0755, 0.6991], [\"Mo\", \"2i\", 0.2157, 0.8318, 1.0215], [\"Mo\", \"2i\", 0.416, 0.2948, 0.3593], [\"O\", \"1a\", 0, 0, 0], [\"O\", \"2i\", -0.1145, 0.1119, 0.359], [\"O\", \"2i\", 0.0485, 0.5616, 0.6408], [\"O\", \"2i\", 0.2723, 0.1237, 0.6848], [\"O\", \"2i\", 0.046, 0.7095, 0.0188], [\"O\", \"2i\", 0.1813, 0.2269, 0.0993], [\"O\", \"2i\", 0.01, 0.7647, 0.488], [\"O\", \"2i\", 0.2106, 0.2115, 0.3454], [\"O\", \"2i\", 0.2274, 0.8562, 0.8086], [\"O\", \"2i\", 0.2627, 0.3285, 0.9163], [\"O\", \"2i\", 0.3853, 0.758, 0.6169], [\"O\", \"2i\", 0.2251, 0.8425, 0.1366], [\"O\", \"2i\", 0.2918, 0.0209, 0.9661], [\"O\", \"2i\", 0.3383, 0.3664, 0.4613], [\"O\", \"2i\", 0.4401, 0.4464, 0.2739], [\"O\", \"2i\", 0.5196, -0.0867, 0.7006], [\"O\", \"2i\", 0.3641, 0.7062, 0.9809]]}", "Neighbours in that form: Ag1 has 4 O (2 at 2.27, 1 at 2.50 and 1 at 2.57 Å) [AgO₄, with angles of 80 to 141°]. Ag2 has 3 O (2 at 2.17 and 1 at 2.99 Å, the nearest two 172° apart) [AgO₃, flat, with angles of 57, 130 and 172°; 1 more O at 3.20 Å]. Ag3 has 3 O (1 at 2.28, 1 at 2.30 and 1 at 2.34 Å) [AgO₃ trigonal plane]. Mo1 has 4 O at 1.73 to 1.85 Å [MoO₄ tetrahedron]. Mo2 and Mo4 have 5 O (4 at 1.71 to 1.95 and 1 at 2.22 to 2.39 Å) [distorted MoO₅ square pyramid]. Mo3 and Mo5 have 5 O at 1.72 to 2.12 Å. O1 has 4 Mo (2 at 2.22 and 2 at 2.39 Å). O2 has 2 Mo at 1.83 and 2.01 Å (147° apart). O3, O4, O10, O12, O15 and O17 have 1 Mo at 1.74 to 1.75 Å and 1 Ag at 2.17 to 2.34 Å (Mo–O–Ag 131 to 158°). O5, O11 and O13 have 2 Mo at 1.87 to 2.04 Å (107 to 120° apart). O6 and O9 have 1 Mo at 1.71 to 1.72 Å. O7 and O14 have 1 Mo at 1.73 Å and 1 Ag at 2.50 to 2.57 Å (Mo–O–Ag 129 to 149°). O8 has 2 Mo at 1.85 and 2.03 Å (134° apart) and 1 Ag at 2.99 Å. O16 has 2 Mo at 1.94 and 2.12 Å and 1 Ag at 2.17 Å. The shortest Mo–Mo distance is 3.15 Å and Ag–Mo 3.67 Å.", "What follows is of the first structure, and not of that form.", "Formation energy: −1.525 eV per atom, from fcc Ag (space group Fm-3m), bcc Mo (space group Im-3m) and O₂ molecules.", "Magnetism: no moments survive from a start with parallel spins.", "Band gap (RPBE): 2.31 eV, indirect, from a point near k = (−0.13, 0.17, 0.52) to the zone-boundary point k = (0.5, 0.5, 0). The least direct gap is 2.33 eV, at a point near k = (0.12, −0.31, 0.35). Here k is in the reciprocal axes of the conventional cell."]}, "run_times": {"this_calculation": ["The learned potential PET-MAD, first guess at the structure, which DFT may not use (49 atoms): 22 s on 4 vCPUs (AMD EPYC).", "RPBE single point, 4 runs (49 atoms): from 21 s (18 k-points, spin-polarised) to 27 s (36 k-points) on 16 vCPUs, summing to 91 s.", "RPBE relaxation, 5 runs (49 atoms): from 14 s (12 k-points, 2 steps) to 5.0 min (18 k-points, 32 steps) on 16 vCPUs, summing to 7.5 min.", "RPBE single point with band energies, 2 runs (49 atoms, 12 k-points): 35 s (bands at 68 k-points) and 50 s (bands at 62 k-points) on 16 vCPUs.", "Together these used 2.8 vCPU-hours."]}}